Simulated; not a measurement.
{"formula": "CsLuMnS3", "space_group": "Cmcm", "property": "band gap", "method": {"name": "HSE06, without phonons or spin–orbit coupling", "program": "dft", "known_error": "In our tests on eight chalcogenides of divalent manganese, HSE06 missed the measured gap by 0.3 eV on average, and was about 1 eV too narrow in the one oxide."}, "notes": ["Whether the gap is direct is judged in the zone of the magnetic cell, which is twice as large as the crystal's primitive cell and folds its bands.", "Excitations within a partly filled d shell can absorb light far below this gap.", "The remaining notes are on the crystal's structure and ground state.", "r²SCAN+rVV10 can choose the wrong magnetic order, or give one to a crystal that really has none."], "values": {"band_gap_eV": 3.26, "gap_type": "indirect", "least_direct_gap_eV": 3.3}, "structure": {"cell": {"a": 3.949, "b": 15.287, "c": 10.434}, "sites": [["Cs", "4c", 0, 0.2627, 0.25], ["Lu", "4a", 0, 0, 0], ["Mn", "4c", 0, 0.5415, 0.25], ["S", "4c", 0, 0.9516, 0.25], ["S", "8f", 0, 0.3853, 0.5526]], "relaxed_in": "r²SCAN+rVV10", "starting_structure": "a calculated one, made by putting other elements into a structure from the Materials Project or the Crystallography Open Database and relaxing it with the learned potential PET-OMat"}, "ground_state": {"method": "r²SCAN+rVV10", "program": "dft", "energy_above_hull_meV_per_atom": 3, "band_gap_eV": 2.14, "magnetic_order": "antiferromagnetic"}, "run_times": {"this_property": ["HSE06 single point with band energies (24 atoms, 12 k-points, bands at 9 k-points, spin-polarised): 62 s on 32 vCPUs (Intel Xeon)."]}}